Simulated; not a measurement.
{"formula": "Al2O3", "space_group": "R-3c", "property": "sound speeds, the Debye temperature, and rough estimates of the thermal conductivity", "method": {"name": "Christoffel's equation for sound, starting from the crystal as relaxed in r²SCAN", "program": "dft", "run_in": "r²SCAN", "by_quantity": ["Debye temperature, longitudinal speed of sound, transverse speed of sound: r²SCAN, from the elastic constants"], "in_general": "The elastic constants, from strained cells in the ground state's own method, give the speeds and the Debye temperature. Cahill's model gives the conductivity of a glass, and Slack's formula a rough one for the crystal, with no scattering calculated and the anharmonicity guessed from Poisson's ratio. In our test on 51 measured crystals, with r²SCAN's elastic constants, Slack's was typically off by a factor of 2.6, either way. The ground state's own program gives the stresses. Our own scripts fit the elastic constants to them, and apply the published formulas."}, "values": {"longitudinal_sound_speed_of_a_polycrystal_in_km/s": 10.93, "shear_sound_speed_of_a_polycrystal_in_km/s": 6.43, "Debye_mean_of_the_sound_speeds_in_km/s": 7.11, "highest_sound_speed_in_any_direction_in_km/s": 11.31, "lowest_sound_speed_in_any_direction_in_km/s": 5.83, "acoustic_impedance_of_a_polycrystal_in_MRayl": 43.6, "Debye_temperature_from_the_elastic_constants_in_K": 1038, "least_lattice_thermal_conductivity_at_300_K_by_Cahill's_model_in_W/(m_K)": 1.8, "lattice_thermal_conductivity_at_300_K_by_Slack's_formula_in_W/(m_K)": 52.6}, "structure": {"cell": {"a": 4.759, "c": 12.995}, "sites": [["Al", "12c", 0, 0, 0.1481], ["O", "18e", 0.3064, 0, 0.25]], "relaxed_in": "r²SCAN", "starting_structure": "a measured one from the Crystallography Open Database"}, "notes_on_the_results": {"notes": ["Sound, from the elastic constants by the DFT code's r²SCAN: in a polycrystal 10.93 km/s lengthwise and 6.43 in shear, from a bulk modulus of 256 GPa, a shear modulus of 165 GPa and a density of 3.99 g/cm³. Its acoustic impedance is 43.6 MRayl.", "The three waves' speeds in km/s are 11.20, 6.77 and 5.83 along a; 11.25, 6.13 and 6.13 along c. Over all directions they range from 5.83 to 11.31.", "Debye temperature: 1038 K, from a mean speed of 7.11 km/s, which is over the single crystal's directions and weights the slowest waves most.", "Cahill's model gives 1.80 W/(m K) at 300 K for the conductivity that its lattice would have as a glass, which is roughly the least that it could have.", "Slack's formula gives 53 W/(m K) at 300 K, for 10 atoms in the primitive cell and a Grüneisen parameter of 1.43, which is only guessed from Poisson's ratio, 0.24. No scattering of phonons was calculated."]}, "run_times": {"this_calculation": ["r²SCAN relaxation in a fixed cell for the elastic constants, 4 runs (10 atoms, 6×6×6 k-mesh): from 5 s to 56 s (both of those: 5 steps) on 16 vCPUs (Intel Xeon), summing to 94 s."]}}